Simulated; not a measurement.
{"formula": "C2H10N2Nd2O16S4", "space_group": "P-1", "property": "dielectric response", "method": {"name": "r²SCAN perturbation theory for the field, and r²SCAN+rVV10 finite displacements for the vibrations, at 0 K", "program": "our DFT code", "known_error": "In our tests against measurements, in r²SCAN, electronic permittivities of main-group and closed-shell compounds were typically 4% too high (65 crystals), and static ones under 20 were 4% off (85, mostly measured at room temperature); in oxides with 4f in the core, three electronic ones were within 7% and four static ones under 30 were 1 to 22% off, but no tested crystal was molecular or hydrogen-bonded."}, "notes": ["Harmonic stretches of bonds to H lie several per cent above the real ones.", "Any group that turns in the real crystal, and would add to the static permittivity, is held here in one orientation.", "The indices and the reflectance, at normal incidence, hold well below the gap and above the vibrations, and the polarisability is by Clausius and Mossotti's relation. A single permittivity is a mean over directions, and the single index and the reflectance follow from the mean electronic permittivity. The principal indices are listed lowest first, and the birefringence is their spread.", "Tensors have x along a and y in the plane of a and b, and a Born tensor is that of the atom at its site's listed position, with a row for each direction of the field. An element's sites are numbered in the structure's order.", "The listed frequencies are harmonic, at Γ and transverse, with each degenerate set given once. Stability away from Γ wasn't calculated.", "The remaining notes are on the crystal's structure and ground state.", "Nd is calculated as trivalent, with its 4f electrons held in the core, so their moment and levels are left out. Its PAW file is pslibrary's, regenerated with an added f projector that was set by agreement with VASP.", "The gap in r²SCAN+rVV10 is usually too narrow, but the 4f levels that are left out, above all Pr's and Tb's, can really lie inside a wide gap, and make the real one narrower still."], "structure": {"cell": {"a": 5.447, "b": 7.15, "c": 9.681, "alpha": 86.56, "beta": 82.7, "gamma": 80.14}, "sites": [["N", "2i", 0.2188, 0.2656, 0.0085], ["H", "2i", 0.0656, 0.4386, 0.8482], ["H", "2i", 0.0882, 0.1758, 0.0243], ["H", "2i", 0.2624, 0.5414, 0.9429], ["H", "2i", 0.2913, 0.276, 0.1009], ["H", "2i", 0.365, 0.2077, 0.9379], ["Nd", "2i", 0.2062, 0.2214, 0.4597], ["C", "2i", 0.1133, 0.456, 0.952], ["S", "2i", 0.2917, 0.8399, 0.7452], ["S", "2i", 0.2989, 0.7143, 0.3343], ["O", "2i", 0.1006, 0.7381, 0.7034], ["O", "2i", 0.1251, 0.5751, 0.386], ["O", "2i", 0.1547, 0.8974, 0.3935], ["O", "2i", 0.202, 0.9359, 0.8742], ["O", "2i", 0.3391, 0.7303, 0.1839], ["O", "2i", 0.3695, 0.9731, 0.6283], ["O", "2i", 0.4661, 0.3418, 0.6029], ["O", "2i", 0.4707, 0.2968, 0.2418]], "relaxed_in": "r²SCAN+rVV10", "starting_structure": "a measured one from the Crystallography Open Database"}, "values": {"static_permittivity": 7.03, "electronic_permittivity": 2.69, "ionic_permittivity": 4.34, "refractive_index": 1.64, "principal_refractive_indices": [1.616, 1.627, 1.682], "birefringence": 0.066, "reflectance_below_the_gap": 0.059, "electronic_polarisability_Å3_per_formula_unit": 31.7, "static_permittivity_tensor": [[7.85, -0.09, -0.81], [-0.09, 6.41, -0.58], [-0.81, -0.58, 6.83]], "electronic_permittivity_tensor": [[2.8, -0.01, -0.06], [-0.01, 2.61, -0.01], [-0.06, -0.01, 2.67]], "born_charges_e": [{"site": "N", "mean": -0.62, "tensor": [[-0.63, 0.04, -0.02], [0.04, -0.5, 0.08], [0.1, 0.01, -0.72]]}, {"site": "H1", "mean": 0.08, "tensor": [[0.12, 0.06, 0], [0.06, 0.07, 0], [-0.01, -0.05, 0.06]]}, {"site": "H2", "mean": 0.49, "tensor": [[0.54, 0.2, -0.18], [0.19, 0.43, 0.04], [-0.28, -0.04, 0.51]]}, {"site": "H3", "mean": 0.07, "tensor": [[-0.01, 0, -0.03], [-0.02, 0.03, -0.03], [0.01, 0.01, 0.18]]}, {"site": "H4", "mean": 0.55, "tensor": [[0.67, 0.04, 0.42], [-0.07, 0.17, -0.1], [0.43, 0.05, 0.83]]}, {"site": "H5", "mean": 0.5, "tensor": [[0.54, 0.02, -0.25], [0.03, 0.32, 0.11], [-0.3, 0.1, 0.65]]}, {"site": "Nd", "mean": 4.01, "tensor": [[4.6, 0.05, -0.05], [-0.06, 3.96, -0.02], [-0.02, -0.05, 3.48]]}, {"site": "C", "mean": 0.34, "tensor": [[0.25, -0.2, 0.03], [-0.12, 0.54, -0.13], [-0.01, -0.1, 0.22]]}, {"site": "S1", "mean": 3.62, "tensor": [[4.09, 0.09, -0.25], [0.04, 3.11, -0.21], [-0.2, 0.04, 3.65]]}, {"site": "S2", "mean": 3.71, "tensor": [[3.99, -0.29, -0.2], [0.16, 3.57, 0.29], [-0.12, 0.09, 3.57]]}, {"site": "O1", "mean": -1.64, "tensor": [[-2.48, -0.54, -0.7], [-0.45, -1.11, -0.11], [-0.55, -0.09, -1.33]]}, {"site": "O2", "mean": -1.75, "tensor": [[-1.85, -0.37, 0.62], [-0.46, -2.16, 0.25], [0.42, 0.15, -1.23]]}, {"site": "O3", "mean": -1.72, "tensor": [[-1.52, 0.23, 0.42], [0.24, -2.42, -0.58], [0.36, -0.44, -1.21]]}, {"site": "O4", "mean": -1.38, "tensor": [[-1.11, 0.02, 0.3], [-0.03, -1.15, -0.36], [0.27, -0.51, -1.88]]}, {"site": "O5", "mean": -1.36, "tensor": [[-1.07, 0, 0.25], [-0.03, -0.87, -0.12], [0.2, 0.04, -2.12]]}, {"site": "O6", "mean": -1.67, "tensor": [[-1.47, 0.01, 0.41], [-0.02, -1.65, 0.8], [0.39, 0.71, -1.88]]}, {"site": "O7", "mean": -1.61, "tensor": [[-2.52, 0.08, -0.92], [-0.04, -1.03, -0.08], [-0.65, -0.02, -1.28]]}, {"site": "O8", "mean": -1.64, "tensor": [[-2.12, 0.55, 0.16], [0.56, -1.29, 0.16], [-0.02, 0.11, -1.5]]}], "infrared_active_frequencies_cm-1": [83, 94, 111, 119, 123, 137, 151, 169, 178, 189, 195, 208, 220, 239, 257, 281, 298, 381, 420, 443, 473, 499, 584, 594, 600, 605, 646, 665, 779, 967, 972, 992, 1021, 1038, 1053, 1081, 1101, 1113, 1213, 1235, 1376, 1392, 1493, 1539, 1637, 1675, 3093, 3156, 3198, 3302, 3352], "permittivity_that_each_adds": [0.09, 0.1, 0.58, 0.17, 0.03, 0.19, 0.39, 0.19, 0.1, 0.42, 0.25, 0.4, 0.1, 0.22, 0.26, 0.06, 0.1, 0.0, 0.01, 0.0, 0.01, 0.0, 0.03, 0.04, 0.01, 0.01, 0.06, 0.01, 0.01, 0.09, 0.05, 0.01, 0.01, 0.03, 0.0, 0.09, 0.08, 0.01, 0.04, 0.05, 0.0, 0.0, 0.0, 0.0, 0.0, 0.0, 0.0, 0.0, 0.01, 0.0, 0.01], "other_optical_frequencies_cm-1": [87, 93, 105, 110, 123, 128, 131, 145, 154, 162, 172, 191, 205, 210, 213, 235, 242, 285, 381, 428, 436, 465, 481, 489, 583, 597, 600, 615, 653, 661, 921, 951, 981, 992, 1000, 1059, 1070, 1101, 1111, 1210, 1243, 1260, 1293, 1375, 1451, 1487, 1544, 1620, 1671, 3079, 3135, 3202, 3312, 3351], "highest_polar_longitudinal_frequency_cm-1": 3366}, "ground_state": {"method": "r²SCAN+rVV10", "program": "our DFT code", "energy_above_hull_meV_per_atom": 50, "magnetic_order_without_4f_moments": "none"}, "notes_on_the_results": {"notes": ["Light that passes straight through the layers has indices of 1.616 and 1.673, which differ by 0.057.", "For a field straight across the layers the static permittivity is 6.83. Of the 4.34 that the ions add to the mean permittivity, 0.58 comes from the vibration at 111 cm⁻¹ (kinetic energy 57% O and 15% N), 0.42 from that at 189 cm⁻¹ (46% O, 18% Nd, 15% S and 11% C) and 0.40 from that at 208 cm⁻¹ (54% O, 33% Nd and 12% S). The polar vibrations' mean frequency, weighted by what each adds and taken over inverse squares, is 169 cm⁻¹. That leaves out those under 94 cm⁻¹, which together add only 0.09.", "The lowest optical vibration's kinetic energy is 30% O, 22% N, 21% C and 14% Nd, and the highest one's 92% H.", "The structure's symmetry forbids piezoelectricity."]}, "run_times": {"this_property": ["Our DFT code, r²SCAN+rVV10 finite-difference Γ-point phonons with their ground state (36 atoms, 30 k-points): 82 min on 16 vCPUs (Intel Xeon).", "Our DFT code, r²SCAN DFPT permittivity and Born charges with their ground state (36 atoms, 30 k-points): 4.7 min on 16 vCPUs (Intel Xeon).", "Together these used 23 vCPU-hours."]}}